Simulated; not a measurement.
{"material": "amorphous Sb₂₉Se₇₁", "nominal_atomic_percent": {"Sb": 29.0, "Se": 71.0}, "how_its_cells_were_made": "A learned potential (a NEP) made 4 melts of about 100 atoms. Molecular dynamics on the forces of r²SCAN+rVV10, by our DFT code at Γ and a low cutoff, cooled them from 1200 to 300 K at 14 K/ps, under 0.3 GPa. The same functional and build, without spin, then relaxed each glass's atoms and volume at 0 K. The load was chosen to bring six trial glasses near their measured densities when a learned potential cooled them. So fast a quench leaves more disorder than a real glass has, and keeps some of its melt's bonds. The composition may really crystallise or unmix.", "cell": "Number 4 of 4. One cell's values scatter about the glass's.", "atoms_in_the_cell": {"Sb": 30, "Se": 73}, "structure": {"method": "A quench on DFT's forces, last relaxed in r²SCAN+rVV10 by our DFT code.", "cubic_cell_side_angstrom": 14.695, "positions_angstrom": {"Sb": [[1.44, 0.02, 12.2], [7.1, 9.8, 14.6], [7.74, 4.42, 13.82], [2.07, 10.08, 6.16], [4.36, 2.78, 14.31], [10.73, 2.06, 14.54], [12.51, 14.12, 11.46], [11.66, 2.19, 6.16], [6.98, 6.83, 8.62], [13.2, 4.98, 8.82], [13.63, 11.24, 14.07], [12.11, 12.76, 7.19], [2.35, 8.2, 11.47], [4.56, 13.31, 7.43], [13.98, 4.95, 4.8], [3.5, 7.07, 6.03], [0.16, 0.99, 8.23], [2.87, 3.45, 6.9], [8.49, 14.03, 7.17], [4.3, 4.45, 3.28], [11.01, 7.41, 10.93], [3.37, 10.85, 13.99], [2.17, 13.67, 2.71], [6.83, 0.37, 4.36], [5.03, 5.33, 11.68], [6.92, 14.49, 0.77], [14.09, 9.65, 8.59], [9.39, 6.75, 1.24], [13.49, 11.66, 3.8], [6.91, 10.16, 6.51]], "Se": [[3.09, 3.8, 12.3], [12.42, 1.83, 8.65], [9.02, 14.17, 2.31], [7.87, 3.23, 6.78], [10.92, 14.33, 0.83], [9.79, 10.36, 11.28], [4.91, 11.56, 5.51], [2.87, 6.63, 3.59], [0.32, 10.07, 2.37], [10.13, 5.46, 13.74], [4.97, 4.96, 6.48], [2.39, 11.03, 2.96], [6.01, 8.24, 4.73], [5.56, 12.55, 2.0], [6.27, 1.83, 11.11], [14.34, 13.79, 2.48], [14.68, 6.27, 1.14], [11.47, 10.95, 2.32], [13.98, 4.3, 0.04], [14.64, 13.65, 9.87], [9.55, 9.07, 0.11], [5.36, 13.48, 12.63], [14.16, 2.42, 5.36], [2.96, 6.81, 13.63], [3.12, 0.52, 14.3], [6.86, 6.38, 0.84], [1.11, 11.13, 12.64], [7.84, 6.74, 5.1], [8.46, 2.72, 0.97], [8.58, 2.53, 11.52], [1.14, 2.85, 9.82], [11.56, 4.65, 3.37], [9.45, 0.66, 12.65], [7.05, 10.79, 2.35], [10.22, 13.19, 8.9], [10.94, 10.62, 6.08], [14.13, 2.67, 1.69], [9.89, 11.25, 4.12], [1.3, 5.54, 6.99], [7.4, 12.49, 11.76], [3.62, 6.52, 9.88], [5.92, 3.67, 9.72], [13.05, 8.66, 13.63], [8.89, 7.66, 7.0], [8.02, 7.21, 11.08], [1.99, 9.97, 8.82], [5.57, 0.88, 6.63], [13.59, 14.47, 13.76], [3.87, 13.09, 10.84], [14.42, 8.82, 6.16], [12.14, 5.57, 6.56], [14.66, 2.2, 11.77], [10.46, 9.37, 9.23], [6.82, 12.59, 8.61], [2.8, 4.09, 1.2], [11.4, 14.35, 5.31], [4.36, 9.85, 11.82], [3.06, 8.59, 0.53], [10.76, 5.07, 9.81], [0.88, 12.49, 6.2], [8.32, 12.09, 13.9], [7.49, 9.57, 11.34], [11.89, 2.49, 2.57], [12.49, 11.49, 11.72], [2.32, 14.11, 5.35], [13.78, 7.43, 10.03], [2.61, 2.81, 4.41], [9.06, 1.71, 8.13], [5.31, 1.23, 2.46], [5.56, 8.98, 8.38], [3.29, 0.63, 10.24], [12.85, 7.72, 1.09], [8.33, 2.56, 4.59]]}}, "density": {"method": "The volume that r²SCAN+rVV10 gave in our DFT code, after its own quench.", "known_error": "It wasn't checked against measurements of glasses with Sb or Te.", "g_per_cm3": 4.93}, "thermal_conductivity": {"method": "Calculated by the harmonic theory of Allen and Feldman, in r²SCAN+rVV10 without spin, by our plane-wave PAW DFT code. That relaxed the cell's atoms again at its volume, to 0.003 eV/Å, and found its force constants by perturbation theory, at 300 eV and Γ. They were interpolated to 4×4×4 wavevectors, with the long-ranged forces of the Born charges. A mode's diffusivity sums its couplings to the others by the heat flux, and we gave that sum's delta function a Gaussian's standard deviation of 0.33 meV, which is four spacings of the lower half of the modes. The modes have Bose–Einstein statistics, and the structure is frozen at every temperature. Anharmonicity, the long free paths of sound waves, any electrons' heat and a film's interfaces are left out.", "known_error": "It usually reads low, and it failed its check on changes. For about 35 chalcogenide glasses and films at room temperature, it gave a median of about 0.75 of the measured value, and 0.6 to 1.15 for eight in ten. Most bulk selenides read about 0.7, as did Ge₂Sb₂Te₅, the best-measured film, while one laboratory's films and two Te-rich glasses mostly read high. It followed the changes among bulk Ge–Ga–Se glasses, but among like tellurides it did worse than assuming none. Other temperatures are unchecked, and many such glasses soften or crystallise below 600 K. Those checks were on cells that learned potentials had cooled, and none has tested cells that DFT cooled.", "cautions": ["Some of these results are doubtful; see the notes after them."], "at_300_k_w_per_m_k": 0.149, "along_x_y_and_z_at_300_k_w_per_m_k": [0.149, 0.147, 0.152], "by_temperature_w_per_m_k": {"100 K": 0.137, "150 K": 0.144, "200 K": 0.147, "250 K": 0.148, "300 K": 0.149, "400 K": 0.15, "500 K": 0.15, "600 K": 0.151}, "notes_on_the_results": {"cautions": ["In this cell, some interpolated modes away from Γ are imaginary, and are left out."]}}, "dielectric_response": {"method": "Perturbation theory in r²SCAN+rVV10 by our DFT code, on one shifted k-point, with the ions' part from the harmonic modes at Γ. One soft mode can dominate that part in a cell.", "known_error": "These weren't checked against measurements, and defect levels in a quenched cell's gap can inflate them. In 99 chalcogenide cells the electronic constant was a median 6% above that of a method in VASP, and the static one 9%. In this cell, the program warned that the k-points may be too few for this response.", "electronic_dielectric_constant": 9.61, "static_dielectric_constant": 25.8, "mean_born_charges_e": {"Sb": 2.9, "Se": -1.19}}, "run_times": ["r²SCAN+rVV10 relaxation, perturbation theory with a field and Allen–Feldman sums in our DFT code (103 atoms): 5,892 s on 16 vCPUs (Intel Xeon)."]}